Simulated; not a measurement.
{"formula": "YAuTe2", "space_group": "Ima2", "property": "Pockels effect", "method": {"name": "r²SCAN perturbation theory for χ⁽²⁾, the Raman tensors and the Born charges, and r²SCAN+rVV10 finite displacements for the vibrations at Γ, in a clamped cell at 0 K and at low optical frequency", "program": "The DFT code, with our own scripts for combining those by Veithen, Gonze and Ghosez's formula", "known_error": "The error of these figures isn't known, since our tests against measurement counted no such run."}, "notes": ["If spin–orbit coupling, which this response leaves out, makes the real gap narrower than r²SCAN's is without it, the electrons' response is probably larger, and if it closes or inverts the gap these values don't hold.", "The remaining notes are on the crystal's structure and ground state.", "The ground state's two gaps alone don't show whether spin–orbit coupling has inverted the bands.", "Without spin–orbit coupling, a narrow gap in r²SCAN+rVV10 of a compound of Sb, Te, Hg or Tl can be too wide as well as too narrow.", "With spin–orbit coupling a gap in r²SCAN+rVV10 is usually too narrow, unless the bands are inverted, so it needn't be nearer the real one than the gap without."], "caution": "Some of these results are doubtful; see the notes after them.", "structure": {"cell": {"a": 8.139, "b": 4.108, "c": 13.119}, "sites": [["Y", "4b", 0.25, 0.0124, 0], ["Au", "4a", 0, 0, 0.1868], ["Te", "4a", 0, 0, 0.4119], ["Te", "4b", 0.25, 0.5642, 0.1835]], "relaxed_in": "r²SCAN+rVV10", "starting_structure": "a calculated one from the Alexandria database"}, "values": {"largest_r_pm_per_V": null, "largest_n3r_pm_per_V": null, "largest_n3r_over_the_permittivity_along_the_field_pm_per_V": null}, "ground_state": {"method": "r²SCAN+rVV10", "program": "dft", "energy_above_hull_meV_per_atom": 32, "magnetic_order": "none"}, "notes_on_the_results": {"notes": ["This run failed a check, so its figures are only in these notes, as calculated, and aren't given as values. In r²SCAN+rVV10 the gap is only 0.24 eV, under our limit of 0.3 eV, below which a response of third order may be far off. In r²SCAN+rVV10 the least direct gap is only 0.59 eV, under our limit of 0.7 eV, below which a response of third order depends strongly on the gap, and may not be converged.", "The electrons' response keeps r²SCAN's own gap, which is about 0.4 eV on its k-mesh, though a mesh can miss the band edges. The cell is clamped, as above its acoustic resonances, so the part that a piezoelectric strain adds is left out.", "r in pm/V, with its electrons' and its ions' parts in brackets, and x, y and z along a, b and c: r₁₃ = −2.08 (−0.40, −1.68), r₂₃ = −1.80 (−0.43, −1.36), r₃₃ = +0.89 (−0.58, +1.47), r₄₂ = −0.60 (−0.94, +0.34), r₅₁ = −0.59 (−0.96, +0.37), and symmetry gives the rest.", "The largest coefficient for any polarisation of the light and direction of the field is 2.08 pm/V, for light polarised along a and a field along c. The clamped permittivity along that field is 15.9.", "Of that coefficient, taken as positive, the electrons give +0.40 pm/V and the ions +1.68. The ions' largest parts come from the vibrations at 121 cm⁻¹ (+1.45 pm/V, with its kinetic energy 84% on Y and 15% on Te), 174 cm⁻¹ (−1.27 pm/V, with 79% on Y and 19% on Te) and 95 cm⁻¹ (+0.82 pm/V, with 82% on Te and 18% on Y).", "The electrons' refractive index n at low frequency is 5.462 for light polarised along a, 5.208 along b and 3.535 along c. A field E changes the refractive index n by −n³rE/2.", "The product n³r reaches 339 pm/V, for about the same light and field as r.", "The ratio of n³r to the clamped permittivity along the field reaches 21.3 pm/V, for about the same light and field as r."]}, "run_times": {"this_property": ["r²SCAN DFPT Raman tensors and χ⁽²⁾ with their ground state (8 atoms, 60 k-points, 1,215-point k-mesh for the density and further k-points of its own for the field's response): 2.1 h on 16 vCPUs (Intel Xeon).", "r²SCAN+rVV10 finite-difference Γ-point phonons with their ground state (8 atoms, 189 k-points): 54 s on 16 vCPUs (AMD EPYC).", "r²SCAN DFPT permittivity and Born charges with their ground state (8 atoms, 189 k-points, 1,125-point k-mesh for the density and further k-points of its own for the field's response): 2.0 min on 16 vCPUs (AMD EPYC).", "Together these used 35 vCPU-hours."]}}